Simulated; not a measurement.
{"formula": "Rb2LiNbSe4", "space_group": "Fddd", "property": "electric field gradients and quadrupole couplings", "method": {"name": "r²SCAN+rVV10", "program": "dft", "known_error": "In our tests on 74 crystals, 83 quadrupole couplings of various elements lay typically 10% from the measured ones, and within 25% four times in five, though small ones can be far off."}, "notes": ["The gradients are for atoms at rest. Vzz is the tensor's principal value of largest size. A coupling is the size of eQVzz/h, for the isotope's tabulated quadrupole moment Q (Stone, IAEA, INDC(NDS)-0833, 2021).", "The remaining notes are on the crystal's structure and ground state.", "The gap in r²SCAN+rVV10 is typically 20 to 30% too narrow, by our tests."], "structure": {"origin_choice": 2, "cell": {"a": 6.035, "b": 13.638, "c": 24.532}, "sites": [["Rb", "16g", 0.125, 0.125, 0.3026], ["Li", "8a", 0.125, 0.125, 0.125], ["Nb", "8b", 0.125, 0.125, 0.625], ["Se", "32h", 0.1104, 0.273, 0.82]], "relaxed_in": "r²SCAN+rVV10", "starting_structure": "a calculated one from the Alexandria database"}, "values": {"sites": {"Rb": {"Vzz_1e21_V_per_m2": 3.14, "asymmetry": 0.78, "isotope": "87Rb", "quadrupole_coupling_size_MHz": 10.1, "highest_NQR_line_MHz": 5.55}, "Li": {"Vzz_1e21_V_per_m2": -0.044, "asymmetry": 0.54, "isotope": "7Li", "quadrupole_coupling_size_MHz": 0.043, "highest_NQR_line_MHz": 0.022}, "Nb": {"Vzz_1e21_V_per_m2": -2.61, "asymmetry": 0.12, "Vzz_axis": "along a", "isotope": "93Nb", "quadrupole_coupling_size_MHz": 20.2, "highest_NQR_line_MHz": 3.36}, "Se": {"Vzz_1e21_V_per_m2": 1.1, "asymmetry": 0.49}}}, "ground_state": {"method": "r²SCAN+rVV10", "program": "dft", "energy_above_hull_meV_per_atom": 23, "magnetic_order": "none"}, "notes_on_the_results": {"notes": ["By Löwdin's projections, Nb's d orbitals hold 4.00 electrons, and dxy + dx²−y² − (dxz + dyz)/2 − dz² is −0.06, with z along the axis of Vzz. These counts move charge from anions to cations, so they compare only between sites with like neighbours, and to about 0.03 electron. A positive imbalance makes Vzz more positive, but uneven p orbitals, which aren't counted, often outweigh it.", "The remaining notes are on the crystal's structure and ground state.", "The crystal lies 23 meV per atom above another structure of this formula, one built by analogy with a form of Cs₂LiNbSe₄, in space group Fddd too but with its atoms arranged differently."]}, "run_times": {"this_property": ["r²SCAN+rVV10 single point with electric field gradients (16 atoms, 80 k-points): 16 s on 16 vCPUs (Intel Xeon).", "r²SCAN+rVV10 single point (16 atoms, 80 k-points): 12 s on 16 vCPUs (AMD EPYC).", "Together these used 7.5 vCPU-minutes."]}}